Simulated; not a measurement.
{"formula": "WSeS", "space_group": "P-6m2", "property": "point defect", "of": {"defect": "N on Se's site"}, "method": {"name": "r²SCAN+rVV10 supercell at one k-point, searched from several starting structures in PBEsol, corrected for its size, and set against HSE06's band edges", "program": "VASP 6.6.1, with our DFT code for the band edges and the permittivity, and pydefect 0.10.1 for the correction", "known_error": "Twenty-four acceptors' levels were 0.26 eV from measured ones on average, and mostly too deep; formation energies were 0.5 eV off for Schottky and Frenkel pairs, nearly all in halides, and a like calculation of neutral oxygen vacancies was 0.8 eV off."}, "notes": ["Charges from +1 to −1 were calculated, in a supercell of 54 atoms whose images lie 9.7 Å apart. There, at one mean-value k-point, away from Γ, VASP relaxed eight defect structures with PBEsol, and then, with r²SCAN+rVV10, the best at each charge that the defect held. A relaxation stops, often at its first step in the second functional, once it is predicted to gain under 4 meV more in the first or 8 meV in the second, and that gain is counted. One that runs out of steps may have up to 50 meV left. The size correction (after Kumagai and Oba) uses a static permittivity of 6.0 to 14.1 by axis.", "N₂ is taken as no richer than at 1000 K and 1 bar, and all else is at 0 K.", "Only the nearest neighbours are listed, so longer bonds may be left out.", "The remaining notes are on the crystal's structure and ground state.", "With spin–orbit coupling a gap in r²SCAN+rVV10 is usually too narrow, so it needn't be nearer the real one than the gap without."], "caution": "Some of these results are doubtful; see the notes after them.", "structure": {"cell": {"a": 3.232, "c": 12.826}, "sites": [["W", "1a", 0, 0, 0], ["W", "1d", "1/3", "2/3", 0.5], ["Se", "2g", 0, 0, 0.3682], ["S", "2h", "1/3", "2/3", 0.1203]], "relaxed_in": "r²SCAN+rVV10", "starting_structure": "a calculated one from the Alexandria database"}, "values": {"host_band_gap_eV": 1.18, "stable_charges": [0, -1], "transition_levels": [{"charges": "0/-1", "above_valence_band_eV": 0.48, "below_conduction_band_eV": 0.7}], "formation_energy_with_fermi_level_at_valence_band_top_eV": {"0": 1.28, "-1": 1.76}, "formation_energy_with_fermi_level_in_mid_gap_eV": 1.17, "growth_for_these_energies": {"favours_the_defect": "most", "chemical_potentials_from_elements_at_0_K_eV": {"N": -1.03, "Se": -0.9}, "in_equilibrium_with": ["the phases into which the crystal would decompose, in its place", "N₂ gas at 1000 K and 1 bar", "solid WSe₂ from the Materials Project", "solid WN from OQMD"]}, "unpaired_electrons": {"0": 1, "-1": 0}}, "ground_state": {"method": "r²SCAN+rVV10", "program": "our DFT code", "energy_above_hull_meV_per_atom": 13, "magnetic_order": "none"}, "notes_on_the_results": {"notes": ["Aligned by the mean electrostatic potential, HSE06's valence-band top lies 0.21 eV below r²SCAN+rVV10's, and its conduction-band bottom 0.10 eV above r²SCAN+rVV10's, whose gap is 0.87 eV with the supercell's settings. These values leave out spin–orbit coupling, which narrows the ground state's gap by 0.11 eV. Unless it is said below, a deep level stays put while those edges move, so its depth changes by that edge's shift.", "At a charge of 0 the hole has a wide orbital made of the band's own states, so that hole's energy is counted from the valence-band top, and moves with it from r²SCAN to HSE06.", "At a charge of −1, it has 3 W at 2.01 Å, where Se had 3 W at 2.52 Å, and lies 0.7 Å off the site. At a charge of 0, with one unpaired electron and 60% of the atoms' spin on one N and two W, it has 3 W at 2.00 Å, where Se had 3 W at 2.52 Å, and lies 0.7 Å off the site.", "These energies put the crystal 13 meV per atom above its competing phases of other formulas, which is within the functional's error, so it is taken as level with them, which narrows the chemical potentials' range or fixes them.", "The following capture's numbers are only for information, and aren't settled, since a carrier has a wide orbital, which so small a cell confines. At a charge of 0 the defect can capture an electron from the conduction-band bottom, which frees 0.70 eV. The atoms then move, by 0.6 amu^½ Å in mass-weighted distance, and give 0.04 eV to phonons, so the emission peaks at 0.66 eV. They relax too little within the cell for the phonons' energy to be told from noise, but by a classical estimate the band is 0.10 eV wide at half its height at 300 K. As it came, that energy is 48 meV, for a Huang–Rhys factor of 0.7, which is only for information. The two states' parabolas cross 3.1 eV up, which is the classical barrier to capture without light. Any error in HSE06's gap passes into these energies.", "These further numbers aren't settled. At a charge of 0 the search for a trapped hole found one that is bound by 0.67 eV, but only 15% of it lies on its leading atom. The distortion that traps the hole costs 0.06 eV, so that its light would peak at 0.45 eV.", "The remaining notes are on the crystal's structure and ground state.", "The crystal's relaxation began in space group P3m1 with 6 atoms in the primitive cell, and ended within 0.03 Å of the higher symmetry of space group P-6m2.", "At its size, the gap in r²SCAN+rVV10 is typically 20 to 40% too narrow, by our tests, and can be under half the real one."]}, "run_times": {"this_property": ["Our DFT code, r²SCAN single point, 2 runs (6 atoms): 5 s (98 k-points) and 6 s (432 k-points) on 4 vCPUs (AMD EPYC).", "Our DFT code, r²SCAN single point with band energies, 3 runs (6 atoms): from 6 s (243 k-points, bands at 4 k-points) to 14 s (300 k-points, bands at 124 k-points) on 4 vCPUs (AMD EPYC), summing to 28 s.", "Our DFT code, HSE06 single point with band energies (6 atoms, 243 k-points, bands at 1 k-point): 45 s on 16 vCPUs (AMD EPYC).", "Our DFT code, HSE06 single point (6 atoms, 243 k-points): 25 s on 16 vCPUs (AMD EPYC).", "Our DFT code, r²SCAN DFPT Γ-point phonons, permittivity and Born charges with their ground state (6 atoms, 300 k-points, further k-points of its own for the field's response): 20 s on 16 vCPUs (AMD EPYC).", "pydefect, finite-size charge corrections, 13 runs: 2 to 3 s each on 4 vCPUs, summing to 33 s.", "Its runs, timed or not, include those on the perfect crystal, and any on an element, but not those behind its hull of competing phases."]}}